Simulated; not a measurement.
{"formula": "Mn2Am3Sb3O14", "space_group": "R-3m", "property": "electric field gradients and quadrupole couplings", "method": {"name": "r²SCAN+U (U = 1.7 eV on Mn)", "program": "dft", "known_error": "In our tests on 74 crystals, none a known magnet or with a U, 83 quadrupole couplings lay typically 10% from the measured ones, but small ones can be far off, and in four salts with nearly degenerate d orbitals Fe's Mössbauer splittings were mostly 1.6 to 3 times too large."}, "notes": ["The gradients are for atoms at rest. Vzz is the tensor's principal value of largest size. A coupling is the size of eQVzz/h, for the isotope's tabulated quadrupole moment Q (Stone, IAEA, INDC(NDS)-0833, 2021). A site's number counts its element's sites in the structure's order.", "Spin–orbit coupling is left out, which can move the gradients at and beside Am and Sb. In our tests it moved some heavy elements' by next to nothing, and Bi's in Bi₂Se₃ by over half.", "The gradients are those of the magnetic state, whose order, uneven filling of the orbitals or slight distortion can give a site a gradient or an asymmetry that the structure's symmetry forbids. Where it makes a site's atoms differ, the largest is given. An NQR line leaves out the hyperfine field of that order, which would split it.", "The remaining notes are on the crystal's structure and ground state.", "Nearly all the compounds of Am from which the hull is built are copies of like elements' compounds, so a missing competing phase is likelier than usual.", "A partly filled 5f shell has several states in r²SCAN, and a calculation can end in one that is up to 0.1 eV per atom above the lowest, with another gap and another ranking of the magnetic orders. In our tests against measurement, r²SCAN bound trivalent americium too weakly, by about 0.8 eV for each Am atom, and tetravalent by 0.4. So it can make americium divalent where it really isn't.", "The ground state's moments on americium are the spins alone, without the orbital moments that spin–orbit coupling brings. In trivalent americium, the usual kind, the orbital moment cancels the spin, so americium may really have no moment.", "r²SCAN puts the filled 5f levels of americium too high and the empty ones too low, so the real gap may be much wider than r²SCAN's, as it was by 1.5 to 2 eV in our tests of three dioxides.", "The ground state's two gaps alone don't show whether spin–orbit coupling has inverted the bands.", "With spin–orbit coupling a gap in r²SCAN+U is usually too narrow, unless the bands are inverted, so it needn't be nearer the real one than the gap without.", "r²SCAN+U can choose the wrong magnetic order, or give one to a crystal that really has none."], "structure": {"cell": {"a": 7.484, "c": 17.581}, "sites": [["Mn", "3a", 0, 0, 0], ["Mn", "3b", 0, 0, 0.5], ["Am", "9d", 0.5, 0, 0.5], ["Sb", "9e", 0.5, 0, 0], ["O", "6c", 0, 0, 0.1158], ["O", "18h", 0.133, 0.867, 0.6854], ["O", "18h", 0.1491, 0.8509, 0.4433]], "relaxed_in": "r²SCAN+U (U = 1.7 eV on Mn)", "starting_structure": "a guess, made by putting other elements into another crystal's structure, with its cell estimated from like compounds, by learned potentials and a fit to DFT's volumes"}, "values": {"sites": {"Mn1": {"Vzz_1e21_V_per_m2": -12.6, "asymmetry": 0.0, "isotope": "55Mn", "quadrupole_coupling_size_MHz": 100, "highest_NQR_line_MHz": 30.1}, "Mn2": {"Vzz_1e21_V_per_m2": 4.55, "asymmetry": 0.0, "isotope": "55Mn", "quadrupole_coupling_size_MHz": 36.3, "highest_NQR_line_MHz": 10.9}, "Am": {"Vzz_1e21_V_per_m2": null}, "Sb": {"Vzz_1e21_V_per_m2": -14.1, "asymmetry": 0.13, "Vzz_axis": "along c (towards a neighbouring O)", "isotope": "121Sb", "quadrupole_coupling_size_MHz": 186, "highest_NQR_line_MHz": 55.5}, "O1": {"Vzz_1e21_V_per_m2": 2.03, "asymmetry": 0.0, "isotope": "17O", "quadrupole_coupling_size_MHz": 1.26, "highest_NQR_line_MHz": 0.378}, "O2": {"Vzz_1e21_V_per_m2": 8.76, "asymmetry": 0.77, "isotope": "17O", "quadrupole_coupling_size_MHz": 5.42, "highest_NQR_line_MHz": 1.49}, "O3": {"Vzz_1e21_V_per_m2": 8.07, "asymmetry": 0.29, "isotope": "17O", "quadrupole_coupling_size_MHz": 4.99, "highest_NQR_line_MHz": 1.47}}}, "ground_state": {"method": "r²SCAN+U", "program": "dft", "energy_above_hull_meV_per_atom": 0, "magnetic_order": "ferrimagnetic"}, "notes_on_the_results": {"notes": ["In 10²¹ V/m², Vzz comes out as +23.2 (asymmetry 0.73) at Am. That isn't given as a value, since the f shell may be partly filled, and this calculation can't be relied on for which of its orbitals are filled.", "Among the atoms of Sb, Vzz lies along 3 different directions.", "By Löwdin's projections, Sb's p orbital along the axis of Vzz holds 0.59 electrons, and the two across it 0.58 each on average. These counts move charge from anions to cations, so they compare only between sites with like neighbours, and to about 0.03 electron. In our tests an imbalance of under 0.2 electron followed the gradient poorly."]}, "run_times": {"this_property": ["r²SCAN+U single point with electric field gradients (22 atoms, 196 k-points, spin-polarised): 70 s on 16 vCPUs (Intel Xeon).", "r²SCAN+U single point (22 atoms, 196 k-points, spin-polarised): 46 s on 16 vCPUs (Intel Xeon).", "Together these used 31 vCPU-minutes."]}}